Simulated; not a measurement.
{"property": "how strain changes a hop's barrier", "host": "wurtzite AlN", "formula": "AlN", "defect": "As on a site of N paired with a vacancy of N", "symbol": "As_N–v_N", "method": "Plane-wave PAW DFT, in a supercell of 160 sites with one k-point away from Γ, Gaussian smearing of 0.01 eV and no symmetry, at 0 K and without vibrations, dispersion or spin–orbit coupling. The starts are the lowest form and the highest saddle of the lowest path for long-range travel that a search with elastic bands had found in r²SCAN, without strain and with an older build. That path keeps the vacancy within 4.4 Å of the guest. r²SCAN relaxed the atoms to 0.005 eV/Å without strain, and to 0.01 at each strain of the series. The saddle, to twice those forces, came from a minimum-mode search that tested its curvature and order once but not its ends, and was mostly followed by relaxations across that mode and our own Newton steps along it. HSE06, PBEsol and DD-r²SCAN each moved the atoms again, without strain. Each method has its own lattice and elastic constants, and its cutoff's middle is 570 eV in r²SCAN, 510 eV in HSE06, 510 eV in PBEsol and 570 eV in DD-r²SCAN. DD-r²SCAN is a dielectric-dependent global hybrid on r²SCAN, whose 23.6% of exact exchange is the inverse of r²SCAN's optical permittivity. Each relaxed cell was searched for lower electronic states. A strained one starts from the unstrained structure and magnetic order, so another form may come lower under strain. Dipoles come from the stress less the perfect supercell's, averaged over the defect's own symmetry. Charged formation energies have Kumagai and Oba's correction, with r²SCAN's static permittivity and its slope in the strain. Their dipoles take the band edge's own slope, in place of the program's estimated offset. A barrier is a plain difference of energies.", "known_error": "This kind missed its check against measurements. The main methods missed five measured migration volumes, all small, by 93% of their mean size on average. Only one was in a host with a gap, germanium, where r²SCAN has the right sign but over twice the size. No saddle's anisotropy was checked. A migration volume can depend on the supercell's size, mostly in oxides and Ge. In r²SCAN a larger supercell changed 13 of 77 migration volumes by over 10% and 0.5 Å³, with a median of 19% among those. Ten of them were among the 32 in oxides, and two among the five in Ge.", "definitions": "Strain and stress are positive in tension. The conventional cell's a lies along x and its b in the plane of x and y, and tensors are listed as xx, yy, zz, yz, xz and xy. The elastic dipole is minus the formation energy's slope in the strain, with the atoms' chemical potentials fixed. The relaxation volume is that energy's slope in the pressure, where 1 Å³ is 6.24 meV/GPa. It's the crystal's change of volume at a fixed number of sites. An atom's listed neighbours are only its nearest, and may leave out bonds that are over about a tenth longer. So these volumes and the series leave out the new site that a vacancy's atom may take elsewhere, which its formation volume and enthalpy would include. A charged defect's values depend on where its electrons go, and have the Fermi level tied to the valence band's top unless they name the conduction band. Where a strain splits either edge, dipoles and slopes take its mean. The barrier is the saddle's energy over the lowest form's, which needn't lie beside it, and leaves out the defect's formation. The migration dipole is the saddle's less the mean over the lowest form's orientations, and a positive migration volume means that pressure raises the barrier. Under biaxial strain the crystal is a film on the named plane with a free face, and under uniaxial stress a bar along the named direction with free sides, both by linear elasticity. Slopes are for the printed orientation under each equivalent plane or direction. The series takes at each sign the one that lowers the energy most, as if the defect could turn, and does so for the form and the saddle separately, so it gives the easiest copy of this hop, which needn't be enough for long-range travel. The barrier's slopes hold only while a strain splits the lowest form's orientations by less than kT.", "notes": ["Another form lay within 0.15 eV of the lowest, and could fall below it under strain.", "This charge needn't be the stable one at a given Fermi level.", "Without strain, one such path runs only within one plane, or any equivalent one, and the search found none as low that spreads further.", "PBEsol has no value for the saddle, since its spin was shared out differently."], "host_crystal": {"space_group": "P6_3mc", "a_b_c_Å": {"r²SCAN": [3.107, 3.107, 4.979], "HSE06": [3.105, 3.105, 4.968], "PBEsol": [3.113, 3.113, 4.982], "DD-r²SCAN": [3.094, 3.094, 4.951]}, "volume_per_atom_Å3": {"r²SCAN": 10.41, "HSE06": 10.37, "PBEsol": 10.45, "DD-r²SCAN": 10.26}, "bulk_modulus_GPa": {"r²SCAN": 210, "HSE06": 212, "PBEsol": 200, "DD-r²SCAN": 220}, "elastic_constants_in_r²SCAN_GPa": {"C11": 407, "C12": 137, "C13": 105, "C33": 383, "C44": 123, "C66": 135}, "band_gap_eV": {"r²SCAN": 4.91, "HSE06": 5.62, "PBEsol": 4.11, "DD-r²SCAN": 6.79}, "gap_under_pressure_meV_per_GPa": {"r²SCAN": 42.1, "HSE06": 43.7, "PBEsol": 41.2, "DD-r²SCAN": 43.8}}, "lowest_form": {"charge": 1, "net_spin_μB": 0, "structure_in_r²SCAN": {"point_group_within_0.1_Å": "m", "in_words": "One As has 4 Al at 2.23 to 2.27 Å, and lies 0.17 Å from a site of N, which in the perfect crystal has 4 neighbours at a mean 1.89 Å. A site of N, which in the perfect crystal has 4 neighbours at a mean 1.89 Å, is empty, with 4 Al at 1.84 to 1.99 Å from its middle. The host's other largest moves are Al by 0.53 Å and Al by 0.34 Å.", "nearest_atoms_Å": ["As -0.75 0.43 1.16", "Al -0.84 0.48 -1.10", "Al 0.76 -2.28 -0.56", "Al 2.35 0.48 -0.56", "Al 0.78 -0.46 -3.15", "Al 1.02 -0.59 2.04", "Al -2.58 -0.58 2.00", "Al -0.80 2.53 2.00"]}, "Bader_charges_and_volumes_in_r²SCAN": "As -2.31 e and 27.4 Å³; the perfect host's Al +2.50 e and 3.7 Å³; the perfect host's N -2.50 e and 17.1 Å³", "elastic_dipole_eV": {"r²SCAN": [19.9, 19.1, 23.9, -1.1, 1.9, -0.7], "HSE06": [19.6, 18.8, 23.7, -1.1, 1.8, -0.7], "PBEsol": [18.0, 17.1, 22.6, -1.0, 1.7, -0.8], "DD-r²SCAN": [20.6, 19.8, 24.3, -1.1, 1.9, -0.7]}, "relaxation_volume_Å3": {"r²SCAN": 16.2, "HSE06": 15.8, "PBEsol": 15.6, "DD-r²SCAN": 15.8}, "relaxation_volume_with_the_Fermi_level_at_the_conduction_band_Å3": {"r²SCAN": 22.9, "HSE06": 22.8, "PBEsol": 22.2, "DD-r²SCAN": 22.8}}, "saddle": {"charge": 1, "net_spin_μB": 0, "structure_in_r²SCAN": {"point_group_within_0.1_Å": "1", "in_words": "One As has 4 Al at 2.22 to 2.27 Å, and lies 0.16 Å from a site of N, which in the perfect crystal has 4 neighbours at a mean 1.89 Å. One N lies between the sites, with 2 Al at 1.74 to 1.83 Å. A site of N, which in the perfect crystal has 4 neighbours at a mean 1.89 Å, is empty, with 4 Al at 1.87 to 2.02 Å from its middle. A site of N, which in the perfect crystal has 4 neighbours at a mean 1.89 Å, is empty, with 3 Al at 1.84 to 2.07 Å and 1 Al at 2.32 Å from its middle. The host's other largest moves are Al by 0.43 Å, Al by 0.42 Å, Al by 0.41 Å and Al by 0.37 Å. The largest moments, in μB, are -0.13 on Al, 0.12 on Al and -0.10 on Al.", "nearest_atoms_Å": ["As 1.70 -1.64 0.81", "N -0.66 0.63 -0.07", "Al 0.34 1.00 -1.45", "Al -1.47 -0.04 1.43", "Al 1.84 0.42 1.64", "Al -2.73 1.00 -0.87", "Al -1.25 -1.74 -0.95", "Al 0.23 2.80 1.46", "Al -1.31 0.03 -3.64", "Al -0.03 -2.81 1.61", "Al 1.83 -1.72 -1.45", "Al 3.54 -2.74 1.55"]}, "Bader_charges_and_volumes_in_r²SCAN": "As -2.28 e and 27.3 Å³; N -2.39 e and 18.5 Å³", "elastic_dipole_eV": {"r²SCAN": [25.1, 21.5, 34.7, -3.2, -8.5, 4.8], "HSE06": [24.8, 21.3, 34.4, -3.2, -8.5, 4.8], "DD-r²SCAN": [26.2, 22.6, 35.7, -3.3, -8.7, 5.0]}, "relaxation_volume_Å3": {"r²SCAN": 21.1, "HSE06": 20.7, "DD-r²SCAN": 20.8}, "relaxation_volume_with_the_Fermi_level_at_the_conduction_band_Å3": {"r²SCAN": 27.8, "HSE06": 27.7, "DD-r²SCAN": 27.9}}, "hop": {"largest_moves_between_its_ends": "N by (1.5, 1.0, 2.5) Å", "barrier_eV": {"r²SCAN": 4.94, "HSE06": 5.04, "DD-r²SCAN": 5.24}, "migration_dipole_eV": {"r²SCAN": [5.6, 2.1, 10.8, -3.2, -8.5, 4.8], "HSE06": [5.6, 2.1, 10.7, -3.2, -8.5, 4.8], "DD-r²SCAN": [6.0, 2.4, 11.4, -3.3, -8.7, 5.0]}, "migration_volume_Å3": {"r²SCAN": 4.9, "HSE06": 4.9, "DD-r²SCAN": 5.0}, "slopes_of_the_barrier": {"meV_per_%_of_biaxial_strain": {"(0 0 1)": {"r²SCAN": -17, "HSE06": -16, "DD-r²SCAN": -20}}, "meV_per_%_of_strain_under_uniaxial_stress": {"[1 0 0]": {"r²SCAN": -29, "HSE06": -28, "DD-r²SCAN": -30}, "[1 1 0]": {"r²SCAN": -48, "HSE06": -47, "DD-r²SCAN": -51}, "[0 1 0]": {"r²SCAN": 59, "HSE06": 59, "DD-r²SCAN": 61}}}, "classical_rates_with_an_assumed_prefactor_of_1e13_per_s": {"at_400_°C": {"log10_of_hops_per_s": {"r²SCAN": -24.0, "HSE06": -24.8, "DD-r²SCAN": -26.2}, "factor_at_1_GPa_of_pressure": {"r²SCAN": 0.59, "HSE06": 0.59, "DD-r²SCAN": 0.58}, "range_of_the_methods_in_decades": 2.3}, "at_1000_°C": {"log10_of_hops_per_s": {"r²SCAN": -6.6, "HSE06": -7.0, "DD-r²SCAN": -7.8}, "factor_at_1_GPa_of_pressure": {"r²SCAN": 0.76, "HSE06": 0.76, "DD-r²SCAN": 0.75}, "range_of_the_methods_in_decades": 1.2}}}, "agreement_of_the_methods": "Each of the defect's volumes and slopes has 3 to 4 methods. Of the 9 that aren't close to zero, they agree on every sign, and their range is a median 3% of the largest size.", "series_in_r²SCAN": {"hydrostatic_pressure": {"volume_change_%": [-1.5, 0.0, 1.5], "pressure_GPa": [3.24, 0.0, -3.05], "lowest_form": {"mean_distance_from_As_to_its_4_nearest_Al_Å": [2.245, 2.252, 2.26], "mean_distance_from_an_empty_site_of_N_to_its_neighbours_Å": [1.907, 1.927, 1.947]}, "saddle": {"mean_distance_from_As_to_its_4_nearest_Al_Å": [2.24, 2.249, 2.259], "mean_distance_from_an_empty_site_of_N_to_its_neighbours_less_any_that_has_left_its_site_Å": [1.968, 1.985, 2.002]}, "barrier_eV": [5.036, 4.941, 4.843]}, "biaxial_strain_on_(0 0 1)": {"strain_%": [-2.0, -1.0, 0.0, 1.0, 2.0], "stress_GPa": [-10.58, -5.08, 0.0, 4.68, 8.97], "volume_change_per_unit_strain": 1.45, "lowest_form": {"mean_distance_from_As_to_its_4_nearest_Al_Å": [2.233, 2.242, 2.252, 2.264, 2.276], "mean_distance_from_an_empty_site_of_N_to_its_neighbours_Å": [1.885, 1.906, 1.927, 1.948, 1.97]}, "saddle": {"mean_distance_from_As_to_its_4_nearest_Al_Å": [2.231, 2.24, 2.249, 2.26, 2.271], "mean_distance_from_an_empty_site_of_N_to_its_neighbours_less_any_that_has_left_its_site_Å": [1.954, 1.969, 1.985, 2.001, 2.018]}, "barrier_eV": [4.923, 4.945, 4.941, 4.912, 4.859]}, "uniaxial_stress_along_[1 0 0]_unless_another_is_named": {"strain_%": [-1.0, 0.0, 1.0], "stress_GPa": [-3.56, 0.0, 3.39], "volume_change_per_unit_strain": 0.52, "lowest_form": {"direction": ["[1 1 0]", null, "[1 0 0]"], "mean_distance_from_As_to_its_4_nearest_Al_Å": [2.25, 2.252, 2.256], "mean_distance_from_an_empty_site_of_N_to_its_neighbours_Å": [1.918, 1.927, 1.934]}, "saddle": {"direction": ["[0 1 0]", null, "[1 1 0]"], "mean_distance_from_As_to_its_4_nearest_Al_Å": [2.247, 2.249, 2.254], "mean_distance_from_an_empty_site_of_N_to_its_neighbours_less_any_that_has_left_its_site_Å": [1.98, 1.985, 1.991]}, "barrier_eV": [4.89, 4.941, 4.893]}}, "run_times": ["r²SCAN relaxation and search for lower states of the perfect supercell, in the DFT code (160 atoms): 79 s on 8 vCPUs (AMD EPYC).", "r²SCAN relaxation and search for lower states, in the DFT code (159 atoms): 237 s on 8 vCPUs (AMD EPYC).", "r²SCAN relaxations and searches for lower states under strain of the perfect supercell, in the DFT code, 5 runs (160 atoms): 119 to 241 s each on 8 vCPUs (AMD EPYC).", "r²SCAN relaxations and searches for lower states under strain, in the DFT code (159 atoms): 998 s on 8 vCPUs (AMD EPYC).", "r²SCAN saddle search and search for lower states, in the DFT code (159 atoms): 2,498 s on 8 vCPUs (AMD EPYC).", "r²SCAN saddle searches and searches for lower states under strain, in the DFT code (159 atoms): 3,501 s on 8 vCPUs (AMD EPYC).", "HSE06 relaxation and search for lower states of the perfect supercell, in the DFT code (160 atoms): 27 s on one H200.", "HSE06 relaxation and search for lower states, in the DFT code (159 atoms): 26 s on one H200.", "HSE06 saddle search and search for lower states, in the DFT code (159 atoms): 191 s on one H200.", "PBEsol relaxation and search for lower states of the perfect supercell, in the DFT code (160 atoms): 36 s on 8 vCPUs (AMD EPYC).", "PBEsol relaxation and search for lower states, in the DFT code (159 atoms): 66 s on 8 vCPUs (AMD EPYC).", "PBEsol saddle search and search for lower states, in the DFT code (159 atoms): 362 s on 8 vCPUs (AMD EPYC).", "DD-r²SCAN relaxation and search for lower states of the perfect supercell, in the DFT code (160 atoms): 27 s on one H200.", "DD-r²SCAN relaxation and search for lower states, in the DFT code (159 atoms): 30 s on one H200.", "DD-r²SCAN saddle search and search for lower states, in the DFT code (159 atoms): 186 s on one H200."]}